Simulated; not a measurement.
{"formula": "CuAlSiSe4", "space_group": "I-4", "property": "Seebeck coefficient against doping and temperature", "of": {"carriers": "holes"}, "method": {"name": "Boltzmann equation at a constant relaxation time, on HSE06's bands with spin–orbit coupling, as our own script fitted them to its levels and r²SCAN's", "program": "The DFT code and BoltzTraP2 26.3.1", "known_error": "In our only tests with gaps over 1 eV in r²SCAN, on three oxides and TiCoSb, whose gaps reach 2.2 eV, it fell short of all 14 measured coefficients, typically by a third."}, "notes": ["BoltzTraP2 interpolated the bands from 483 k-points that symmetry leaves distinct, and misses further points near the edges by about 1 meV.", "Each mass is that of one parabolic band with as many holes and the same conductivity or Seebeck coefficient.", "The values without an axis are for grains of all orientations side by side.", "While one sign of carrier conducts, the coefficient depends on how the relaxation time changes with energy, and not on its length. The second set of values has scattering in proportion to the density of states, which in doped crystals missed measurements by more, nearly always falling short, and sometimes had the wrong sign.", "Doping only moves the Fermi level in the static crystal's bands, which is crude at 10²¹ per cm³. Phonon drag and polarons are left out, and whether the crystal can be so doped or so heated isn't calculated.", "The remaining notes are on the crystal's structure and ground state.", "r²SCAN puts Cu's and Ag's filled d levels too high, so such a compound's gap is typically 0.6 to 1.1 eV too narrow, and can close."], "caution": "Some of these results are doubtful; see the notes after them.", "structure": {"cell": {"a": 5.627, "c": 10.281}, "sites": [["Cu", "2a", 0, 0, 0], ["Al", "2b", 0, 0, 0.5], ["Si", "2c", 0, 0.5, 0.25], ["Se", "8g", 0.2443, 0.2537, 0.367]], "relaxed_in": "r²SCAN", "starting_structure": "a calculated one, made by putting other elements into a structure from the Materials Project or the Crystallography Open Database and relaxing it with the learned potential PET-OMat"}, "values": {"net_doping_per_cm3": [1e+18, 1e+19, 1e+20, 1e+21], "seebeck_coefficient_microvolt_per_K": {"300 K": [674, 477, 287, 131], "600 K": [773, 575, 377, 186], "900 K": [809, 610, 412, 215]}, "seebeck_coefficient_with_scattering_by_density_of_states_microvolt_per_K": {"300 K": [568, 371, 184, 56], "600 K": [692, 494, 299, 127], "900 K": [757, 558, 361, 175]}, "seebeck_coefficient_by_axis_microvolt_per_K": {"a": {"300 K": [672, 475, 285, 130], "600 K": [773, 574, 377, 187], "900 K": [810, 612, 414, 217]}, "c": {"300 K": [678, 480, 290, 133], "600 K": [773, 575, 378, 186], "900 K": [806, 608, 409, 211]}}, "conductivity_over_relaxation_time_1e18_per_ohm_m_s": {"300 K": [0.025, 0.25, 2.4, 21], "600 K": [0.018, 0.18, 1.8, 17], "900 K": [0.014, 0.14, 1.4, 13]}, "conductivity_over_relaxation_time_by_axis_1e18_per_ohm_m_s": {"a": {"300 K": [0.024, 0.24, 2.4, 20], "600 K": [0.018, 0.18, 1.8, 16], "900 K": [0.014, 0.14, 1.4, 13]}, "c": {"300 K": [0.026, 0.26, 2.6, 23], "600 K": [0.02, 0.2, 1.9, 18], "900 K": [0.015, 0.15, 1.5, 14]}}, "fermi_level_below_the_valence_band_top_eV": {"300 K": [-0.13, -0.07, 0.0, 0.08], "600 K": [-0.33, -0.21, -0.09, 0.04], "900 K": [-0.56, -0.38, -0.2, -0.01]}, "conductivity_mass_in_electron_masses": {"300 K": [1.1, 1.1, 1.2, 1.3], "600 K": [1.5, 1.5, 1.5, 1.7], "900 K": [2.0, 2.0, 2.0, 2.1]}, "seebeck_mass_in_electron_masses": {"300 K": [4.1, 4.1, 4.3, 5.1], "600 K": [4.4, 4.4, 4.4, 4.3], "900 K": [3.8, 3.8, 3.8, 3.6]}, "highest_power_factor_over_relaxation_time_1e10_W_per_m_K2_s": {"300 K": 36, "600 K": 58, "900 K": 61}, "doping_at_that_power_factor_per_cm3": {"300 K": 9e+20, "600 K": 1e+21, "900 K": 1e+21}, "seebeck_coefficient_at_that_power_factor_microvolt_per_K": {"300 K": 136, "600 K": 186, "900 K": 215}, "gap_of_these_bands_eV": 3.07}, "ground_state": {"method": "r²SCAN", "program": "dft", "energy_above_hull_meV_per_atom": 9, "magnetic_order": "none"}, "notes_on_the_results": {"notes": ["The bands are r²SCAN's, corrected by a fit to HSE06's own levels at 62 k-points. Near the edges the fit misses a point that is left out of it by about 8 meV, on average.", "The bands have a gap of 3.07 eV, against a gap of 2.35 eV in r²SCAN with spin–orbit coupling.", "Within 0.3 eV of their top, the valence bands have maxima at Γ (one valley, shared by 2 bands), at the zone-boundary point k = (0.5, 0.5, 0) (2 valleys, 0.05 eV lower) and at Γ (one valley, 0.26 eV lower). Here k is in the reciprocal axes of the conventional cell. Valleys with a barrier of under 15 meV between them count as one.", "The highest power factor is sought among the dopings of 10¹⁷ to 10²¹ per cm³ that give the coefficient the carriers' own sign, and leave the Fermi level within 0.5 eV of the gap. At 600 and 900 K it is still rising at one of those limits."]}, "run_times": {"this_property": ["r²SCAN+SOC single point with band energies, 7 runs (7 atoms, 4×4×4 k-mesh): from 11 s (bands at 20 k-points) to 49 s (bands at 105 k-points) on 16 vCPUs, summing to 2.6 min.", "r²SCAN+SOC single point with band energies (7 atoms, 4×4×4 k-mesh, bands at 6 k-points): 16 s on 4 vCPUs (AMD EPYC).", "Gaussian-process model of a hybrid's correction to the bands, 4 runs: 4 to 6 s each on 4 vCPUs (Intel Xeon), summing to 20 s.", "HSE06+SOC single point with band energies, 3 runs (7 atoms, 3×3×3 k-mesh, light settings): from 62 s (bands at 17 k-points) to 1.7 min (bands at 22 k-points) on 16 vCPUs (AMD EPYC), summing to 4.0 min.", "BoltzTraP2, band interpolation and Boltzmann transport (7 atoms, 16 bands, 483 irreducible k-points): 10 s on 4 vCPUs (Intel Xeon).", "BoltzTraP2, band interpolation and search for valleys (7 atoms, 16 bands, 483 irreducible k-points): 4 s on 4 vCPUs (Intel Xeon).", "Together these used 1.8 vCPU-hours."]}}